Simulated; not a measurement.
{"formula": "ScZrNS", "space_group": "R3m", "property": "electric field gradients and quadrupole couplings", "method": {"name": "r²SCAN", "program": "dft", "known_error": "In our tests on 74 crystals, 83 quadrupole couplings of various elements lay typically 10% from the measured ones, and within 25% four times in five, though small ones can be far off."}, "notes": ["The gradients are for atoms at rest. Vzz is the tensor's principal value of largest size. A coupling is the size of eQVzz/h, for the isotope's tabulated quadrupole moment Q (Stone, IAEA, INDC(NDS)-0833, 2021)."], "caution": "Some of these results are doubtful; see the notes after them.", "values": {"sites": {"Sc": {"Vzz_1e21_V_per_m2": 0.65, "asymmetry": 0.0, "Vzz_axis": "along c", "isotope": "45Sc", "quadrupole_coupling_size_MHz": 3.45, "highest_NQR_line_MHz": 0.739}, "Zr": {"Vzz_1e21_V_per_m2": 1.1, "asymmetry": 0.0, "isotope": "91Zr", "quadrupole_coupling_size_MHz": 4.69, "highest_NQR_line_MHz": 1.41}, "N": {"Vzz_1e21_V_per_m2": -0.45, "asymmetry": 0.0, "isotope": "14N", "quadrupole_coupling_size_MHz": 0.223, "highest_NQR_line_MHz": 0.167}, "S": {"Vzz_1e21_V_per_m2": 2.55, "asymmetry": 0.0, "isotope": "33S", "quadrupole_coupling_size_MHz": 4.28, "highest_NQR_line_MHz": 2.14}}}, "structure": {"cell": {"a": 3.357, "c": 18.096}, "sites": [["Sc", "3a", 0, 0, 0], ["Zr", "3a", 0, 0, 0.2013], ["N", "3a", 0, 0, 0.5986], ["S", "3a", 0, 0, 0.7681]], "relaxed_in": "r²SCAN", "starting_structure": "a calculated one from the Alexandria database"}, "ground_state": {"method": "r²SCAN", "program": "dft", "energy_above_hull_meV_per_atom": 103, "magnetic_order": "none"}, "notes_on_the_results": {"notes": ["At Zr, N and S, a coarser mesh of k-points may change the gradient by up to a quarter, or by 0.04 × 10²¹ V/m² where it is small.", "The remaining notes are on the crystal's structure and ground state.", "The ground state's bands, in r²SCAN, touch or overlap only slightly, and that functional can close a real gap."]}, "run_times": {"this_property": ["r²SCAN single point with electric field gradients (4 atoms, 19,652 k-points): 26 s on 16 vCPUs (Intel Xeon).", "r²SCAN single point with electric field gradients (4 atoms, 6,912 k-points): 33 s on 4 vCPUs (Intel Xeon).", "Together these used 9.1 vCPU-minutes."]}}